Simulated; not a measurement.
{"material": "ZrO2 with Fe on 6.25% of the cation sites and compensating vacancies on 1.56% of the O sites, stress-free", "series": ["ZrO2 with 2 X on cation sites and 1 anion vacancy, in a cell of 32 formula units, stress-free: the element X changes", "Fluorite oxides with 2 Fe on cation sites and 1 anion vacancy, in a cell of 32 formula units, stress-free: the host changes", "ZrO2 with 2n Fe on cation sites and n anion vacancies, in a cell of 32 formula units, stress-free: the number n changes"], "method": "Plane-wave PAW DFT in our DFT code, with static nuclei, in a neutral periodic cell of 32 formula units, Zr30Fe2O63. Structures were searched with the learned potential PET-MAD, which also proposed the steps, and relaxed on r²SCAN+rVV10's forces at the k-point (¼, ¼, ¼). Values in r²SCAN, PBEsol and LDA are each relaxed again in that functional, on its own lattice, and HSE06's are single points on the r²SCAN+rVV10 structures. Energies, gaps and charges are taken on four k-points that include Γ, after a search for lower electronic states, which also tries spin in the main method, and in the others if the gap is narrow. A gap is between the last filled and the first empty level there, a defect's included. The smooth cutoff is centred at 570 eV, or 510 eV in HSE06. The cell's edges are free and its angles held, but for the monoclinic phase's own. The polar phase's long axis is a, its polar and spacer layers alternate along b, and its polar axis is c. Space groups are those of the pure oxides. Each phase was tested for a plateau by relaxing its atoms further, towards 0.001 eV/Å, and then its cell if they moved, and any fall of over 0.5 meV per formula unit was kept. The cations are in one fixed quasi-random arrangement. The moments of Fe start high and parallel, and there is no Hubbard U. The search for lower states seldom changes that order, though opposed moments can lie lower, and by unlike amounts in different structures. Coordinations are Hoppe's effective ones, with their weighted bond lengths. PET-MAD tried each compensating vacancy or guest anion on each site in turn, separately in each stress-free phase. The search for the tetragonal phase leans against forms in which Hf and Zr lose their eighth bond, and of two searches for a sevenfold phase, one that keeps it whole is preferred to one that half collapses. Two cells' levels are lined up by the mean electrostatic potential at their O atoms. There is no vibrational, surface or interface energy.", "known_errors": ["The checks against measurements give mean differences, for r²SCAN+rVV10 unless another method is named. Our marks were set beforehand. A value's is in brackets, and changes between compositions or stresses have to be within 50% of their size, with 80% going the right way.", "The polar phase's lattice constants, against measured ones of HfO2 with Ce, Y or Zr and of ZrO2: 0.6% off on 16 values (mark 1%). This met our marks.", "The HSE06 gap, against a film of Hf0.5Zr0.5O2: 6% too high on 1 value (mark 10%). This met our marks.", "The tetragonal phase's energy over the monoclinic's at 0 K, against the heats of that change in hot HfO2 and ZrO2: 28% too high on 2 values (mark 30%); the change is 98% off. This missed our marks.", "Whether the dopants with which one lab found a high remanent polarisation (Y, La, Sr, Ba, Nd, Sm and Er) favour polar over monoclinic HfO2, at 6.25%, more than those with a low one (Al, Ga, In, Mg, Co and Ni): 42 of 42 pairs go the right way. This met our marks. The order within either group wasn't tested.", "Which way HfO2's phases move with more Y, Sr, Ba, Mg or Ce, against experiment: 5 of 6 go the right way. This met our marks. The wrong one is Mg's.", "Other dopants weren't checked, nor the effects of vacancies or strain.", "VASP's r²SCAN+rVV10 differs by 6% on 23 energies (of 36 meV per formula unit on average).", "In undoped crystals, on 33 energies (of 47 meV per formula unit on average), the differences from the RPA are 6% for r²SCAN+rVV10, 33% for r²SCAN, 13% for PBEsol, 35% for LDA and 50% for HSE06.", "A doped cell's stress-free phases are searched twice, the second time harder. So a lower form may remain.", "Another quasi-random arrangement of the dopants changed 84 energies between phases by 24% on average, and 28 meV per formula unit at most."], "energy_over_the_polar_phase_meV_per_formula_unit": {"monoclinic (P2₁/c)": {"r²SCAN+rVV10": -36.8, "r²SCAN": -52.9, "PBEsol": -54.1, "LDA": -40.4, "HSE06": -65.8, "methods_agree_on_the_sign": "yes"}, "antipolar orthorhombic (Pbca)": {"r²SCAN+rVV10": -5.4, "r²SCAN": -1.7, "PBEsol": -3.8, "LDA": -5.1, "HSE06": 1.2, "methods_agree_on_the_sign": "too close to tell"}, "tetragonal (P4₂/nmc)": {"r²SCAN+rVV10": 5.9, "r²SCAN": 9.3, "PBEsol": 4.5, "LDA": -10.7, "HSE06": 11.0, "methods_agree_on_the_sign": "no"}}, "lowest_of_these": {"r²SCAN+rVV10": "monoclinic", "r²SCAN": "monoclinic", "PBEsol": "monoclinic", "LDA": "monoclinic", "HSE06": "monoclinic"}, "r²SCAN+rVV10_over_the_polar_phase_in_two_other_quasi_random_arrangements_searched_once_meV_per_formula_unit": [{"monoclinic": -29.9, "antipolar": -16.1, "tetragonal": 13.0}, {"monoclinic": -36.4, "antipolar": -6.0, "tetragonal": 4.8}], "changes": {"from": "ZrO2, stress-free", "the monoclinic (P2₁/c) phase's energy over the polar phase's, in meV per formula unit": {"r²SCAN+rVV10": -2.6, "r²SCAN": -2.5, "PBEsol": -1.4, "LDA": -0.9, "HSE06": -3.1, "methods_agree_on_the_sign": "too close to tell"}, "the antipolar orthorhombic (Pbca) phase's energy over the polar phase's, in meV per formula unit": {"r²SCAN+rVV10": 8.4, "r²SCAN": 8.3, "PBEsol": 7.4, "LDA": 8.1, "HSE06": 8.6, "methods_agree_on_the_sign": "yes"}, "the tetragonal (P4₂/nmc) phase's energy over the polar phase's, in meV per formula unit": {"r²SCAN+rVV10": -20.9, "r²SCAN": -21.1, "PBEsol": -21.5, "LDA": -20.8, "HSE06": -20.7, "methods_agree_on_the_sign": "yes"}, "the polar phase's gap, in eV": {"r²SCAN+rVV10": -2.22, "r²SCAN": -2.21, "PBEsol": -2.7, "LDA": -2.99, "HSE06": -1.53, "methods_agree_on_the_sign": "yes"}, "the polar phase's last filled and first empty levels, in eV": {"HSE06": [0.15, -1.38]}}, "phases": {"polar orthorhombic (Pca2₁)": {"search": "PET-MAD relaxed 91 starts, of which 90 kept this phase, and r²SCAN+rVV10 refined 14.", "r²SCAN+rVV10": {"a_b_c_A": [5.258, 5.048, 5.082], "volume_per_cation_site_A3": 33.72, "by_element": {"Fe": {"coordination": 5.3, "bond_A": 2.023, "bader_charge_e": 1.88}, "Zr": {"coordination": 6.6, "bond_A": 2.141, "bader_charge_e": 2.69}, "O": {"coordination": 3.4, "bond_A": 2.134, "bader_charge_e": -1.34}}, "mean_anion_shifts_from_fluorite_A": {"tetragonal_along_a": 0.348, "polar_along_c": 0.261, "antipolar_along_c": 0.258}, "moment_muB": 10.0, "rms_shift_from_the_pure_phase_A": 0.1}, "r²SCAN": {"a_b_c_A": [5.275, 5.06, 5.095]}, "PBEsol": {"a_b_c_A": [5.245, 5.038, 5.07]}, "LDA": {"a_b_c_A": [5.198, 5.003, 5.03]}, "gap_eV": {"r²SCAN+rVV10": 2.18, "r²SCAN": 2.19, "PBEsol": 1.17, "LDA": 0.91, "HSE06": 3.99}, "lowest_sites_found": [{"what": "anion vacancy", "bonded_sites": ["Fe", "Zr", "Zr"], "nearest_dopant_A": 2.1}]}, "monoclinic (P2₁/c)": {"search": "PET-MAD relaxed 91 starts, of which 90 kept this phase, and r²SCAN+rVV10 refined 12.", "r²SCAN+rVV10": {"a_b_c_A": [5.298, 5.131, 5.2], "angles_deg": [90.0, 90.0, 99.2], "volume_per_cation_site_A3": 34.89, "by_element": {"Fe": {"coordination": 5.4, "bond_A": 2.037, "bader_charge_e": 1.86}, "Zr": {"coordination": 6.6, "bond_A": 2.137, "bader_charge_e": 2.68}, "O": {"coordination": 3.4, "bond_A": 2.132, "bader_charge_e": -1.33}}, "moment_muB": 10.0}, "r²SCAN": {"a_b_c_A": [5.331, 5.153, 5.198], "angles_deg": [90.0, 90.0, 99.4]}, "PBEsol": {"a_b_c_A": [5.297, 5.128, 5.185], "angles_deg": [90.0, 90.0, 99.6]}, "LDA": {"a_b_c_A": [5.244, 5.086, 5.153], "angles_deg": [90.0, 90.0, 99.5]}, "gap_eV": {"r²SCAN+rVV10": 1.99, "r²SCAN": 1.98, "PBEsol": 0.97, "LDA": 0.71, "HSE06": 3.8}, "last_filled_and_first_empty_levels'_shifts_from_the_polar_phase_eV": {"HSE06": [-0.05, -0.24]}, "lowest_sites_found": [{"what": "anion vacancy", "bonded_sites": ["Fe", "Zr", "Zr"], "nearest_dopant_A": 2.1}]}, "antipolar orthorhombic (Pbca)": {"search": "PET-MAD relaxed 91 starts, of which 91 kept this phase, and r²SCAN+rVV10 refined 10.", "r²SCAN+rVV10": {"a_b_c_A": [5.24, 5.026, 5.085], "volume_per_cation_site_A3": 33.48, "by_element": {"Fe": {"coordination": 5.7, "bond_A": 2.064, "bader_charge_e": 1.86}, "Zr": {"coordination": 6.8, "bond_A": 2.145, "bader_charge_e": 2.69}, "O": {"coordination": 3.4, "bond_A": 2.138, "bader_charge_e": -1.34}}, "moment_muB": 10.0}, "r²SCAN": {"a_b_c_A": [5.249, 5.04, 5.099]}, "PBEsol": {"a_b_c_A": [5.229, 5.016, 5.074]}, "LDA": {"a_b_c_A": [5.19, 4.98, 5.032]}, "gap_eV": {"r²SCAN+rVV10": 2.0, "r²SCAN": 2.01, "PBEsol": 1.01, "LDA": 0.75, "HSE06": 3.77}, "last_filled_and_first_empty_levels'_shifts_from_the_polar_phase_eV": {"HSE06": [-0.08, -0.3]}, "lowest_sites_found": [{"what": "anion vacancy", "bonded_sites": ["Fe", "Zr", "Zr"], "nearest_dopant_A": 2.0}]}, "tetragonal (P4₂/nmc)": {"search": "PET-MAD relaxed 91 starts, of which 91 kept this phase, and r²SCAN+rVV10 refined 16.", "r²SCAN+rVV10": {"a_b_c_A": [5.186, 5.076, 5.078], "volume_per_cation_site_A3": 33.42, "by_element": {"Fe": {"coordination": 4.2, "bond_A": 1.95, "bader_charge_e": 1.85}, "Zr": {"coordination": 6.7, "bond_A": 2.152, "bader_charge_e": 2.69}, "O": {"coordination": 3.3, "bond_A": 2.14, "bader_charge_e": -1.34}}, "moment_muB": 10.0, "rms_shift_from_the_pure_phase_A": 0.13, "share_of_Hf_and_Zr_with_eight_bonds_of_those_that_vacancies_allow": 1}, "r²SCAN": {"a_b_c_A": [5.215, 5.09, 5.09]}, "PBEsol": {"a_b_c_A": [5.166, 5.066, 5.068]}, "LDA": {"a_b_c_A": [5.095, 5.026, 5.03]}, "gap_eV": {"r²SCAN+rVV10": 2.13, "r²SCAN": 2.14, "PBEsol": 1.17, "LDA": 0.98, "HSE06": 3.97}, "last_filled_and_first_empty_levels'_shifts_from_the_polar_phase_eV": {"HSE06": [-0.05, -0.07]}, "lowest_sites_found": [{"what": "anion vacancy", "bonded_sites": ["Fe", "Zr", "Zr", "Zr"], "nearest_dopant_A": 2.1}]}, "non-polar orthorhombic (Pbcn)": {"search": "PET-MAD relaxed 155 starts, of which 14 kept this phase, and r²SCAN+rVV10 refined 3.", "not_found": "In r²SCAN+rVV10 it relaxed to a structure nearer to the polar phase. It ended 0.09 Å rms from the pure polar phase, with 0 atoms over 0.7 Å from its sites, and 6% of the way to the antipolar phase. That end lies at +4.4 meV per formula unit from the polar phase."}}, "r²SCAN+rVV10_structure_of_the_polar_phase": {"cell_A": [[10.517, 0.0, 0.0], [0.0, 10.096, 0.0], [0.0, 0.0, 10.163]], "fractional_positions": {"Fe": "0.9994 0.0105 0.0075; 0.2251 0.4948 0.2629", "Zr": "0.0143 0.0081 0.5009; 0.9851 0.2402 0.2479; 0.9857 0.2374 0.7577; 0.0199 0.5084 0.0042; 0.0132 0.5076 0.5013; 0.9924 0.7432 0.2481; 0.9851 0.7452 0.7505; 0.2328 0.0090 0.2464; 0.2415 0.0147 0.7395; 0.2624 0.2444 0.0066; 0.2661 0.2432 0.4965; 0.2334 0.5086 0.7472; 0.2733 0.7237 0.0146; 0.2633 0.7363 0.4917; 0.5112 0.0097 0.9978; 0.5155 0.0082 0.4968; 0.4838 0.2458 0.2490; 0.4843 0.2461 0.7502; 0.5212 0.5082 0.9967; 0.5139 0.5095 0.4963; 0.4886 0.7413 0.2508; 0.4800 0.7428 0.7460; 0.7343 0.0097 0.2473; 0.7333 0.0097 0.7497; 0.7636 0.2424 0.0000; 0.7666 0.2426 0.5004; 0.7387 0.5087 0.2500; 0.7359 0.5118 0.7474; 0.7702 0.7460 0.0003; 0.7659 0.7422 0.4978", "O": "0.1326 0.1464 0.1290; 0.1150 0.1419 0.3771; 0.1366 0.1475 0.6274; 0.1122 0.1067 0.8812; 0.0670 0.4065 0.1802; 0.1820 0.4097 0.4337; 0.0648 0.4090 0.6833; 0.1818 0.4058 0.9232; 0.1434 0.6315 0.1347; 0.1124 0.6423 0.3793; 0.1333 0.6441 0.6274; 0.1216 0.6553 0.8825; 0.0796 0.8990 0.1482; 0.1780 0.9045 0.4181; 0.0731 0.9091 0.6792; 0.3827 0.1089 0.1247; 0.3653 0.1046 0.3738; 0.3847 0.1079 0.6239; 0.3590 0.1128 0.8744; 0.3160 0.3475 0.1833; 0.4356 0.3376 0.4321; 0.3175 0.3428 0.6776; 0.4346 0.3407 0.9325; 0.3995 0.6156 0.1171; 0.3634 0.6013 0.3668; 0.3826 0.6075 0.6214; 0.3690 0.6031 0.8732; 0.3220 0.8435 0.1768; 0.4321 0.8386 0.4279; 0.3149 0.8429 0.6703; 0.4003 0.8568 0.9169; 0.6319 0.1446 0.1238; 0.6158 0.1445 0.3739; 0.6342 0.1448 0.6249; 0.6098 0.1433 0.8752; 0.5696 0.4109 0.1789; 0.6838 0.4105 0.4307; 0.5669 0.4130 0.6805; 0.6875 0.4118 0.9263; 0.6440 0.6434 0.1246; 0.6171 0.6433 0.3744; 0.6325 0.6466 0.6232; 0.6155 0.6496 0.8740; 0.5682 0.9082 0.1730; 0.6807 0.9083 0.4258; 0.5647 0.9103 0.6781; 0.6754 0.9074 0.9273; 0.8828 0.1037 0.1235; 0.8650 0.1052 0.3756; 0.8864 0.1070 0.6267; 0.8560 0.1129 0.8737; 0.8171 0.3396 0.1793; 0.9329 0.3405 0.4283; 0.8191 0.3415 0.6811; 0.9382 0.3379 0.9348; 0.8917 0.6095 0.1261; 0.8665 0.6076 0.3754; 0.8830 0.6086 0.6256; 0.8691 0.6095 0.8764; 0.8218 0.8428 0.1792; 0.9332 0.8433 0.4255; 0.8187 0.8438 0.6760; 0.9369 0.8527 0.9248"}}, "run_times": ["one phase's search with PET-MAD, and its r²SCAN+rVV10 relaxations in our DFT code, 20 runs (95 atoms): 1,041 to 3,076 s each on 8 vCPUs (AMD EPYC, Intel Xeon).", "tighter r²SCAN+rVV10 relaxations of the phases in our DFT code, 12 runs (95 atoms): 72 to 292 s each on 8 vCPUs (AMD EPYC, Intel Xeon).", "r²SCAN+rVV10 single points in our DFT code, with a search for lower electronic states and Bader charges (95 atoms): 1,237 s on 16 vCPUs (AMD EPYC).", "the phases, bands and saddle relaxed again in r²SCAN, in our DFT code, with steps from PET-MAD (95 atoms): 10,625 s on 8 vCPUs (Intel Xeon).", "tighter r²SCAN relaxations of the phases in our DFT code (95 atoms): 955 s on 8 vCPUs (AMD EPYC).", "r²SCAN single points in our DFT code, with a search for lower electronic states (95 atoms): 2,908 s on 8 vCPUs (AMD EPYC 9755).", "the phases, bands and saddle relaxed again in PBEsol, in our DFT code, with steps from PET-MAD (95 atoms): 7,906 s on 8 vCPUs (Intel Xeon).", "tighter PBEsol relaxations of the phases in our DFT code (95 atoms): 785 s on 8 vCPUs (AMD EPYC).", "PBEsol single points in our DFT code, with a search for lower electronic states (95 atoms): 861 s on 8 vCPUs (AMD EPYC).", "the phases, bands and saddle relaxed again in LDA, in our DFT code, with steps from PET-MAD (95 atoms): 6,742 s on 8 vCPUs (Intel Xeon).", "tighter LDA relaxations of the phases in our DFT code (95 atoms): 990 s on 8 vCPUs (Intel Xeon).", "LDA single points in our DFT code, with a search for lower electronic states (95 atoms): 1,992 s on 8 vCPUs (Intel Xeon).", "HSE06 single points in our DFT code, with a search for lower electronic states, 2 runs (95 atoms): 24 to 160 s each on one H100.", "r²SCAN+rVV10 single points in our DFT code, with a search for lower electronic states, 2 runs (95 atoms): 431 to 606 s each on 16 vCPUs (AMD EPYC 9755, Intel Xeon)."]}